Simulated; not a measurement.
{"film": "amorphous Ga–Zn oxide (Ga:Zn = 2:1)", "defect": "one added H", "series": "Added H atoms in amorphous Ga–Zn oxide (Ga:Zn = 2:1), from site to site", "method": "Plane-wave PAW DFT in our DFT code, at the one k-point (¼, ¼, ¼) and at the film's own fixed lattice. r²SCAN found the structures, with the middle of a smooth cutoff at 330 eV in the searches and then at 540 eV. HSE06, DD-PBE0 and HISS are single points at those structures, at 510 eV. DD-PBE0 has 1/ε∞ = 0.313 of exact exchange, by the film's calculated ε∞, and HISS is a double range-separated hybrid. An even number of electrons was relaxed without spin, and then tested for a lower magnetic state in r²SCAN, but in the hybrids only at saddles with a narrow gap. \"HSE06, relaxed\" is no single point, but has each structure converged again in HSE06. At each charge DFT relaxed starting structures about the site, and for a full shell that stayed there a learned potential proposed more. The lowest form at the site was taken, which needn't be the lowest in the cell. Where hops were searched, it then settled, step by step, into any lower minimum that it reaches with its electrons kept, either over less than 0.2 eV or, if that minimum is no hop away, by a way no higher than its lowest hop. Values are for the settled form unless they say otherwise. H was searched throughout one sphere, of radius 3.5 Å about an O, so its forms lie at different places. At +1 it's a hydroxyl. At −1 it was searched as H⁻ on metal, and separately as a hydroxyl beside two electrons that metals trap within 4.2 Å of the H, and a level takes the lower of those in each method unless it says otherwise. That second search mostly began by drawing two metals together as the O between them made way. It had no learned potential, hops or settling, so how fast its form arises is unknown, and charge 0 wasn't started from it. A formation energy has the Fermi level at the conduction edge, counts O from ½O₂ and H from ½H₂ at rest, and has Kumagai and Oba's correction for a charge's images. A level (q/q′) is the Fermi level at which those charges tie. Levels are counted from the same method's conduction edge in the perfect cell, with its atoms at rest, so a negative one is in the gap and a positive one in the band. That edge is at Γ, from a 2×2×2 mesh. Electrons that spread over more than a quarter of the atoms are the band's, and give no value. Atoms' shares and charges, lengths and harmonic wavenumbers are r²SCAN's. A free energy adds the ideal gas and three modes for each atom that comes or goes, and no other change in the film's vibrations or edges. To see whether the glass itself had relaxed, each full shell's form was undone, with any missing O put back in the best of up to 25 holes. A form one hop away wasn't, and may include such a gain. It's the end of one of the lowest few hops, and others may end lower. In, Ga and Zn count as bonded to O within 2.65, 2.35 and 2.5 Å, and to H within 2.45, 2.2 and 2.25. A bond to O is broken or made if it passes that by 0.15 Å on both sides. Coordinates are in Å from the O, the vacant site, the H or the middle of two H.", "film's_making": "The film is modelled by 8 cubic, periodic and stoichiometric cells of 168 atoms, with no surface and no hydrogen of their own. A learned potential cooled each from a melt, at 10 K/ps from 1,900 to 700 K, at no pressure. r²SCAN relaxed the cells to zero pressure, though a cube keeps a shear stress of about 1 GPa, and aged them: it put a vacancy (neutral, and +2) or a proton at each O, or a hydride beside each metal atom, relaxed, undid that and relaxed again, and kept any form that was over 0.04 eV lower with no O–O or metal–metal bond. A wider search can still find lower ones. A sputtered or ALD film isn't made so, and its structure may differ.", "known_errors": "At 34 sites r²SCAN's search was repeated with twice the effort and another seed. Of their 60 forms, 49 kept their energy within 0.05 eV. Seven came out lower, by up to 0.4 eV (about 30% of r²SCAN's gap), and four higher, by up to 0.75. Forms in five compositions were relaxed again in cells eight times as large, in r²SCAN at the lower cutoff and with no new search. Some bare vacancies then gave their electrons to the band, and fell by 0.4 to 1.5 eV (30% of r²SCAN's gap or more), so the small cell can hold forms that a film wouldn't. They were all three neutral ones whose filled level lay within 0.3 eV of the conduction edge, three of 13 from there to 0.7, and seven of nine at +1 within 0.6, but none of 13 deeper forms. With electrons kept at the defect, 39 levels moved by 0.05 eV (root mean square; 4% of that gap), and 81 formation energies by 0.06, but 20 others, in which more than five atoms move over 0.5 Å, by 0.18 (15%). At the same structures, 16 r²SCAN levels differed in VASP by 0.04 eV, and 40 formation energies by 0.07 (root mean squares; 3 and 5% of the gap). From each method's conduction edge, 29 levels lay on average 0.57 eV higher in r²SCAN than in the RPA with G₀W₀'s edge, and 0.40 higher in HSE06 (19 and 14% of G₀W₀'s gap). DD-PBE0's and HISS's differed from the RPA's by 2 and 5% of it (root mean squares), though their gaps are 17% wider. Those tests were made before the hydroxyl was searched at −1. With about twice the starts its energy stayed within 0.05 eV at 17 of 24 sites, fell at six, by up to 0.3 eV (about 25% of r²SCAN's gap), and rose at one, by 0.4. A site then also starts from the whole cell's other minima, which lowered about one in eight, by a median of 0.3 eV and up to 1.2. Others may be missed by as much. In cells eight times as large, 20 forms with two electrons trapped beside one H were relaxed again too. Five of the nine whose filled level lay over r²SCAN's conduction edge or within 0.3 eV of it gave them to the band, but none of 11 deeper ones. With their electrons kept, their levels moved by 0.05 eV (root mean square; 3% of r²SCAN's gap). With the hydroxyl, 13 r²SCAN levels differed in VASP by 0.02 eV (2% of the gap), and 11 lay on average 0.57 eV over the RPA's, HSE06's 0.36 over, DD-PBE0's 0.04 under and HISS's 0.06 over (19, 12, 1 and 2% of G₀W₀'s gap). The correction for images puts its whole charge at the H, which by a model of two point charges lowers its level by about 0.02 eV.", "lab_check": "We found no measured thermodynamic level or formation energy of this defect in an amorphous film, so those and their trends with composition are unchecked. r²SCAN and HSE06 make H a shallow donor in crystalline ZnO, In₂O₃ and β-Ga₂O₃, as H or muonium is observed to be, while DD-PBE0 and HISS put its (+1/−1) level 0.3 eV under β-Ga₂O₃'s conduction edge. In dense amorphous InGaZnO₄ each method makes the lowest H⁺ stabler than the lowest H⁻ up to the conduction edge, in all eight cells, and in HSE06 no neutral atom was stable at any of 58 sites, as measured carriers and muons imply. A hydroxyl beside two trapped electrons, which was searched after that check, is stabler than the cell's lowest H⁺ at the edge in one of them in DD-PBE0 and HISS, and in none in r²SCAN or HSE06. With no bar set, H⁻'s filled level there (at the 50 or so sites where it stood out from the valence band) was on average 27% shallower in HSE06 than a measured state that grows with H but may be OH's, and 3 to 6% deeper in HISS and DD-PBE0. Five of hydrogen's harmonic wavenumbers in crystalline ZnO and In₂O₃ were 5.3% from measured ones in r²SCAN (root mean square, with the stretches' anharmonicity taken out), which just misses our bar of 5%. HSE06's gap of amorphous InGaZnO₄ is 21% under measured ones, and DD-PBE0's and HISS's are 8 to 9% over.", "cell": {"atoms": "Ga48 Zn24 O96", "side_Å": 12.69, "film's_density_g/cm³": 5.08}, "site": "cell 3, site 167, an O that was chosen at random, apart from its cell's others", "cell's_gap_eV": {"r²SCAN": 1.63, "HSE06": 2.83, "DD-PBE0": 4.18, "HISS": 3.8, "HSE06, relaxed": 2.89}, "calculated_static_permittivity_in_the_correction": 10.4, "charges": [{"charge": "+1", "starting_structures": "60, of which 10 went to another place or bonding", "hydrogen_is": "a hydroxyl", "hydrogen": [{"nearest_O_Å": 0.989, "next_O_Å": 1.62, "between_those_O_Å": 2.6, "nearest_O's_metals": "Ga at 1.88 Å (5 O), Zn at 1.90 Å (4 O)", "Bader_charge_e": 0.64}], "from_the_chosen_site_Å": 3.01, "film's_change": {"furthest_move": "O by 1.38 Å", "move_over_0.5_Å": "6 O, 3 Zn and 1 Ga", "bonds_broken": "1 Ga–O and 4 Zn–O", "bonds_made": "2 Ga–O and 4 Zn–O"}, "atoms_within_3.5_Å_xyz": "H 0.00 0.00 0.00; O 0.20 -0.88 -0.40; O -0.41 1.48 0.50; Ga 0.40 -0.78 -2.27; O 0.22 1.11 -2.27; Zn 0.86 -2.29 0.69; Zn 1.03 2.28 -0.82; O 2.46 0.93 -0.30; Ga -2.14 1.26 1.00; O -2.84 -0.46 0.84; Ga 0.48 2.27 1.90; Ga 2.78 0.22 1.35; O 1.70 1.06 2.59; O 2.51 -1.57 1.72", "H's_wavenumbers_cm⁻¹": [3179, 1201, 906], "formation_energy_eV": {"r²SCAN": -0.8, "HSE06": -0.64, "DD-PBE0": -0.19, "HISS": -0.49, "HSE06, relaxed": -0.61}, "of_which_the_images'_correction_in_r²SCAN_eV": 0.1}, {"charge": "0", "searched_without": "any start from the hydroxyl beside trapped electrons, which with one electron may be a form too, and the lowest", "starting_structures": "2, of which 1 gave electrons to the conduction band", "hydrogen_is": "H on metal", "hydrogen": [{"nearest_O_Å": 2.309, "its_metals": "Zn at 1.79 Å (4 O), Zn at 1.93 Å (4 O)", "Bader_charge_e": -0.14}], "from_the_chosen_site_Å": 3.19, "film's_change": {"furthest_move": "O by 0.27 Å"}, "formation_energy_eV": {"r²SCAN": 2.04, "HSE06": 2.36, "DD-PBE0": 2.41, "HISS": 2.48, "HSE06, relaxed": 2.32}}, {"charge": "−1", "searched_as": "H⁻ on metal", "starting_structures": "45, of which 11 went to another place or bonding and 2 gave electrons to the conduction band", "hydrogen_is": "H on metal", "hydrogen": [{"nearest_O_Å": 2.425, "its_metals": "Zn at 1.63 Å (3 O), Ga at 1.79 Å (4 O)", "Bader_charge_e": -0.44}], "from_the_chosen_site_Å": 2.64, "film's_change": {"furthest_move": "O by 0.83 Å", "move_over_0.5_Å": "2 O and 1 Zn", "bonds_broken": "1 Zn–O", "bonds_made": "1 Ga–O and 2 Zn–O"}, "atoms_within_3.5_Å_xyz": "H 0.00 0.00 0.00; Zn 0.29 -0.90 1.32; Ga 0.28 1.71 0.42; O -1.03 1.36 1.72; O 1.08 -0.58 -2.18; O 0.04 2.12 -1.43; O 1.97 -1.66 0.63; O 2.14 1.47 0.57; O -1.25 -2.20 1.33; Ga 2.41 -1.21 -1.11; Zn -2.34 -1.97 -0.43; Zn -2.77 0.56 1.46; Ga 0.91 1.18 -2.83; Zn -0.70 -1.27 -3.01; O 0.96 -0.80 3.20", "H's_wavenumbers_cm⁻¹": [1554, 1161, 736], "highest_filled_Kohn–Sham_level_with_over_8%_on_H,_where_near_or_over_the_valence_edge_eV": {"r²SCAN": -1.35, "HSE06": -2.38, "DD-PBE0": -3.66, "HISS": -3.19, "HSE06, relaxed": -2.4}, "formation_energy_eV": {"r²SCAN": 1.37, "HSE06": 1.23, "DD-PBE0": 0.69, "HISS": 0.94, "HSE06, relaxed": 1.2}, "of_which_the_images'_correction_in_r²SCAN_eV": 0.13, "a_lower_form_one_hop_away": {"hop": "H moves among the metals", "barrier_in_r²SCAN_eV": 0.86, "formation_energy_eV": {"r²SCAN": 1.1, "HSE06": 0.94, "DD-PBE0": 0.4, "HISS": 0.62, "HSE06, relaxed": 0.91}}, "to_add_for_a_free_energy_eV": {"for its H, against 0.05 bar of H₂": {"100 °C": 0.33}}}, {"charge": "−1", "searched_as": "a hydroxyl beside two trapped electrons", "starting_structures": "86, of which 15 went to another place or bonding, 9 gave electrons to the conduction band and 6 trapped their charge elsewhere in the film", "hydrogen_is": "a hydroxyl", "hydrogen": [{"nearest_O_Å": 0.988, "next_O_Å": 1.7, "between_those_O_Å": 2.65, "nearest_O's_metals": "Ga at 1.90 Å (3 O), Zn at 1.95 Å (4 O)", "Bader_charge_e": 0.62}], "trapped_electrons": {"of_the_highest_filled_level": "Ga with 3 O has 21% (and gains 0.70 e), Ga with 3 O has 16% (and gains 0.51 e)", "closest_of_those_metals": "Ga–Ga at 2.41 Å, against 4.74 in the perfect film"}, "from_the_chosen_site_Å": 2.73, "film's_change": {"furthest_move": "Ga by 1.26 Å", "move_over_0.5_Å": "4 Ga, 5 O and 1 Zn", "bonds_broken": "3 Ga–O and 2 Zn–O", "bonds_made": "2 Ga–O and 1 Zn–O"}, "atoms_within_3.5_Å_xyz": "H 0.00 0.00 0.00; O 0.31 -0.82 -0.46; O -0.67 1.54 0.26; Ga -0.91 -0.87 -1.92; O 2.21 1.03 -0.53; Zn 0.48 -2.37 0.70; Ga 2.48 0.22 1.10; Zn 0.95 2.45 -0.92; Ga -2.39 1.30 0.91; Ga 0.17 2.36 1.70; O 1.44 1.17 2.31; O 2.22 -1.55 1.58; O -3.12 -0.39 0.73; O -0.34 0.33 -3.29; O -1.19 -2.95 1.32; Ga -3.16 -0.88 -1.06; Ga 2.85 0.08 -2.01", "H's_wavenumbers_cm⁻¹": [3236, 1175, 870], "trapped_electrons'_Kohn–Sham_level_eV": {"r²SCAN": -1.15, "HSE06": -1.96, "DD-PBE0": -3.17, "HISS": -2.68, "HSE06, relaxed": -1.96}, "formation_energy_eV": {"r²SCAN": 0.64, "HSE06": 0.43, "DD-PBE0": -0.04, "HISS": 0.22, "HSE06, relaxed": 0.38}, "of_which_the_images'_correction_in_r²SCAN_eV": 0.1, "relaxed_at_+1,_in_r²SCAN_at_the_lower_cutoff": {"over_the_form_given_at_+1_eV": 0.17, "film's_furthest_atom_from_its_first_place_Å": 0.66}}], "level_(+1/−1)_from_the_conduction_edge_eV": {"r²SCAN": 0.72, "HSE06": 0.53, "DD-PBE0": 0.07, "HISS": 0.35, "HSE06, relaxed": 0.5}, "that_level_with_each_form_at_−1_eV": {"searched as H⁻ on metal": {"r²SCAN": 1.09, "HSE06": 0.93, "DD-PBE0": 0.44, "HISS": 0.71, "HSE06, relaxed": 0.91}, "searched as a hydroxyl beside two trapped electrons": {"r²SCAN": 0.72, "HSE06": 0.53, "DD-PBE0": 0.07, "HISS": 0.35, "HSE06, relaxed": 0.5}}, "that_level_with_the_lower_forms_one_hop_away_eV": {"r²SCAN": 0.72, "HSE06": 0.53, "DD-PBE0": 0.07, "HISS": 0.35, "HSE06, relaxed": 0.5}, "stable_charge_at_the_conduction_edge,_before_any_hop": {"r²SCAN": "+1", "HSE06": "+1", "DD-PBE0": "+1", "HISS": "+1", "HSE06, relaxed": "+1"}, "those_methods_agree_on_it": true, "notes": ["At charge +1, the film doesn't go back once the defect is undone, but in r²SCAN stays 0.33 eV over where it began."], "note_on_the_runs": "A run of rough relaxations has up to four, with the time of all and the steps of the longest.", "run_times": ["rough r²SCAN relaxations of a search, in our DFT code, 59 runs (168 to 169 atoms): 66 to 2,397 s each on 4 vCPUs (AMD EPYC, Intel Xeon).", "relaxations with a learned potential, and not DFT, 2 runs (169 atoms): 5 to 10 s each on one shared H100.", "r²SCAN relaxation and single point, in our DFT code, 6 runs (168 to 169 atoms): 159 to 594 s each on 8 vCPUs (AMD EPYC, Intel Xeon).", "single points in HSE06, DD-PBE0, HISS, with the search for lower states, in our DFT code, 5 runs (168 to 169 atoms): 39 to 105 s each on one H100.", "HSE06 relaxation and single point, in our DFT code, 5 runs (168 to 169 atoms): 20 to 56 s each on one H100.", "r²SCAN force constants by finite differences, in our DFT code, 3 runs (169 atoms): 198 to 520 s each on 8 vCPUs (AMD EPYC, Intel Xeon).", "the molecule H₂ in each method, in our DFT code (2 atoms): 56 s on one H200.", "single points in r²SCAN, HSE06, DD-PBE0, HISS, with the search for lower states, in our DFT code (168 atoms): 125 s on one H100.", "single points in HSE06, with the search for lower states, in our DFT code (168 atoms): 35 s on one H100."]}